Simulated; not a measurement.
{"material": "amorphous Al₂Hf₂O₇ on SiGe", "family": "amorphous insulators on silicon, germanium and other cubic channels", "design": {"channel": "SiGe", "host": "Al", "guest": "Hf", "share": 0.5, "nitrogen": 0}, "what": "one cell of amorphous Al₂Hf₂O₇", "formula": "Al20Hf20O70", "method": "Quenched from the melt with the learned potential PET-MAD, which also gave the vibrations, and relaxed with its cell in r²SCAN (our DFT code). The gap with vibrations is from one snapshot, so its difference from the gap at rest is noisy. A gap is at Γ. It passes over one filled level for every 20 anions, and up to as many empty ones that are spread over fewer than ten atoms. The optical permittivity is from r²SCAN in VASP.", "check_against_measurements": {"summary": "This method failed its check, against internal photoemission from one group on 12 channels and photoemission from seven groups on silicon. Between channels, a change in the insulator's conduction edge over the channel's valence edge was 0.68 eV off (root mean square), where 0.5 was allowed and predicting no change gives 0.70. A change of insulator was 0.69 eV off for electrons, against 0.64, and 0.87 for holes, against 0.92. Without silica, both were about twice as far off as predicting no change. Against internal photoemission, the conduction edges of insulators other than silica lay 0.5 eV too low on silicon, on average, and 0.5 eV too high on germanium. Barriers for holes were 0.7 eV too high on average, and Al₂O₃'s and HfO₂'s on silicon 0.9 to 2.3 eV too high. Nine of the alloy channels weren't compared, SiGe among them. The channel's gap, which the barrier for electrons subtracts, is unchecked, as are the density, the permittivity and the bonds.", "properties": {}}, "caveats": ["By our own rule, a cell is partly crystallised if its cations' strongest Bragg peak is over half a perfect crystal's. Glassy ones have 0.15 to 0.4 of it, and some lie between.", "The hybrid's gaps of these glasses can miss those of real films by about 2 eV either way. Silica's is 9.9 eV against a measured 8.9 (Afanas'ev and Stesmans, 2000)."], "quench_ps": 14.7, "partly_crystallised": false, "density_g_cm3": 6.527, "optical_permittivity_zz": 3.569, "gap_ev": {"r2scan": 4.743, "hse06": 5.82, "dielectric_dependent_pbe0": 6.867, "dielectric_dependent_pbe0_with_vibrations": 6.683}, "cations": {"Al": {"anions_around": 4.35, "median_bond_angstrom": 1.793}, "Hf": {"anions_around": 6.65, "median_bond_angstrom": 2.139}}, "largest_force_left_ev_angstrom": 0.046, "structure_from_learned_potential": {"lattice_angstrom": [[10.991, 0.0, 0.0], [0.0, 10.991, 0.0], [0.0, 0.0, 10.991]], "sites_fractional": [["Al", 0.1361, 0.9908, 0.7273], ["O", 0.4941, 0.3355, 0.2952], ["O", 0.287, 0.9696, 0.6879], ["Hf", 0.5353, 0.3613, 0.4867], ["O", 0.6627, 0.0729, 0.968], ["Hf", 0.7334, 0.8661, 0.3512], ["O", 0.0309, 0.0569, 0.626], ["O", 0.261, 0.7887, 0.5281], ["Hf", 0.2431, 0.7274, 0.7659], ["O", 0.7484, 0.6722, 0.0808], ["O", 0.2175, 0.6919, 0.1315], ["O", 0.0999, 0.6624, 0.3728], ["O", 0.3886, 0.2278, 0.4789], ["Hf", 0.0026, 0.499, 0.6686], ["O", 0.0491, 0.3471, 0.5708], ["Al", 0.6204, 0.0168, 0.1049], ["O", 0.8687, 0.2229, 0.3586], ["Hf", 0.5531, 0.3719, 0.8555], ["O", 0.4819, 0.7143, 0.1517], ["O", 0.4468, 0.0133, 0.5164], ["Hf", 0.1312, 0.5354, 0.2377], ["O", 0.6469, 0.2325, 0.763], ["O", 0.6827, 0.4658, 0.7671], ["Hf", 0.7399, 0.6136, 0.8694], ["O", 0.3769, 0.6299, 0.6753], ["Al", 0.7872, 0.1655, 0.475], ["O", 0.8058, 0.001, 0.4655], ["Al", 0.6136, 0.0861, 0.8218], ["O", 0.0165, 0.7512, 0.9664], ["Hf", 0.381, 0.118, 0.6559], ["O", 0.087, 0.8376, 0.7449], ["O", 0.8911, 0.8759, 0.263], ["Hf", 0.2215, 0.4156, 0.9409], ["Al", 0.1097, 0.7314, 0.5166], ["Hf", 0.2012, 0.2926, 0.4859], ["O", 0.2362, 0.2444, 0.9874], ["Al", 0.0212, 0.5892, 0.9452], ["Al", 0.3639, 0.4681, 0.6855], ["O", 0.9347, 0.6255, 0.7974], ["O", 0.4359, 0.7764, 0.3799], ["O", 0.4621, 0.9736, 0.1031], ["O", 0.8892, 0.5742, 0.5546], ["Al", 0.9454, 0.2816, 0.2408], ["O", 0.208, 0.3705, 0.3049], ["O", 0.9745, 0.4451, 0.2756], ["Hf", 0.6352, 0.3124, 0.1396], ["Al", 0.3584, 0.8966, 0.4587], ["O", 0.0933, 0.4883, 0.0571], ["O", 0.6462, 0.4936, 0.1878], ["O", 0.9678, 0.6778, 0.1851], ["Al", 0.701, 0.8472, 0.6688], ["Al", 0.93, 0.9546, 0.5589], ["O", 0.1539, 0.1374, 0.4073], ["Al", 0.3473, 0.3457, 0.222], ["O", 0.6244, 0.194, 0.4574], ["O", 0.3736, 0.4401, 0.8433], ["Al", 0.7536, 0.33, 0.6836], ["O", 0.0493, 0.1785, 0.1633], ["O", 0.4852, 0.2836, 0.0298], ["O", 0.537, 0.5517, 0.4753], ["O", 0.3056, 0.4545, 0.5341], ["Hf", 0.864, 0.8322, 0.0752], ["Hf", 0.8318, 0.5486, 0.2048], ["O", 0.955, 0.2283, 0.9303], ["O", 0.48, 0.3575, 0.6652], ["O", 0.8024, 0.7977, 0.8963], ["O", 0.6177, 0.1446, 0.2072], ["O", 0.102, 0.0913, 0.843], ["Hf", 0.1814, 0.0693, 0.2482], ["Al", 0.8574, 0.3484, 0.9673], ["O", 0.3426, 0.1797, 0.2083], ["O", 0.9875, 0.9647, 0.0295], ["O", 0.2273, 0.2119, 0.6558], ["O", 0.1743, 0.5991, 0.8696], ["O", 0.7055, 0.8919, 0.1466], ["Hf", 0.7172, 0.6069, 0.5276], ["O", 0.2777, 0.8246, 0.9128], ["Al", 0.0199, 0.7926, 0.3065], ["Al", 0.4575, 0.8673, 0.2365], ["O", 0.8625, 0.8713, 0.6791], ["Al", 0.9384, 0.7926, 0.803], ["O", 0.127, 0.8923, 0.2348], ["Al", 0.3534, 0.6197, 0.1629], ["O", 0.8891, 0.3734, 0.765], ["O", 0.6969, 0.3385, 0.9677], ["O", 0.6175, 0.967, 0.7214], ["O", 0.2142, 0.0286, 0.0564], ["Hf", 0.1581, 0.8471, 0.0451], ["O", 0.8307, 0.3349, 0.1381], ["O", 0.6825, 0.7957, 0.5133], ["Hf", 0.3728, 0.6289, 0.4739], ["O", 0.5741, 0.9506, 0.3189], ["O", 0.5776, 0.5631, 0.9492], ["O", 0.445, 0.1244, 0.8355], ["O", 0.3413, 0.9718, 0.3136], ["Hf", 0.3736, 0.1282, 0.0128], ["O", 0.6899, 0.6883, 0.7062], ["O", 0.317, 0.5744, 0.3116], ["Al", 0.0564, 0.1172, 0.0008], ["O", 0.1294, 0.6267, 0.632], ["O", 0.8758, 0.5116, 0.9823], ["Al", 0.5997, 0.6191, 0.0965], ["O", 0.7053, 0.4058, 0.5415], ["O", 0.7631, 0.6569, 0.3436], ["O", 0.1137, 0.384, 0.7966], ["Hf", 0.0151, 0.2262, 0.7315], ["O", 0.0102, 0.8457, 0.4706], ["O", 0.3331, 0.4671, 0.1099], ["Hf", 0.4861, 0.1191, 0.3506], ["O", 0.8419, 0.2035, 0.6228]]}, "structure_after_r2scan": {"lattice_angstrom": [[11.283, 0.012, -0.006], [0.012, 10.79, 0.013], [-0.006, 0.013, 10.928]], "sites_fractional": [["Al", 0.1373, 0.9956, 0.7243], ["O", 0.4933, 0.3374, 0.2985], ["O", 0.2844, 0.9529, 0.6969], ["Hf", 0.5388, 0.3597, 0.4895], ["O", 0.6688, 0.0754, 0.9667], ["Hf", 0.7333, 0.8666, 0.3492], ["O", 0.0311, 0.0603, 0.624], ["O", 0.2571, 0.7865, 0.5147], ["Hf", 0.2409, 0.7367, 0.7647], ["O", 0.7448, 0.6729, 0.0757], ["O", 0.2175, 0.6904, 0.1379], ["O", 0.0935, 0.6595, 0.3666], ["O", 0.3969, 0.2258, 0.4862], ["Hf", 0.003, 0.4995, 0.6685], ["O", 0.0549, 0.3401, 0.5774], ["Al", 0.6217, 0.0171, 0.102], ["O", 0.8704, 0.2216, 0.3622], ["Hf", 0.5535, 0.3854, 0.8536], ["O", 0.479, 0.7112, 0.147], ["O", 0.4393, 0.0016, 0.5113], ["Hf", 0.1319, 0.5283, 0.2391], ["O", 0.6412, 0.2374, 0.7617], ["O", 0.6878, 0.473, 0.7626], ["Hf", 0.7446, 0.618, 0.8713], ["O", 0.3725, 0.6373, 0.6741], ["Al", 0.7843, 0.1664, 0.4765], ["O", 0.8058, 0.0004, 0.4684], ["Al", 0.6124, 0.0892, 0.8229], ["O", 0.017, 0.7523, 0.9669], ["Hf", 0.3856, 0.098, 0.6595], ["O", 0.0842, 0.8412, 0.7461], ["O", 0.8888, 0.8835, 0.2657], ["Hf", 0.2202, 0.4177, 0.9392], ["Al", 0.1109, 0.7291, 0.5099], ["Hf", 0.2079, 0.2855, 0.4979], ["O", 0.2376, 0.2433, 0.9841], ["Al", 0.0227, 0.5888, 0.9441], ["Al", 0.3632, 0.4736, 0.6881], ["O", 0.9346, 0.6259, 0.7974], ["O", 0.4344, 0.7713, 0.3721], ["O", 0.468, 0.9745, 0.0972], ["O", 0.8847, 0.568, 0.5575], ["Al", 0.941, 0.2795, 0.2401], ["O", 0.2068, 0.364, 0.3111], ["O", 0.9734, 0.4443, 0.2698], ["Hf", 0.635, 0.3128, 0.1333], ["Al", 0.3519, 0.8918, 0.4429], ["O", 0.0955, 0.4893, 0.0577], ["O", 0.6472, 0.4942, 0.1865], ["O", 0.9584, 0.6856, 0.1817], ["Al", 0.7046, 0.8545, 0.6654], ["Al", 0.931, 0.956, 0.5579], ["O", 0.1721, 0.126, 0.4153], ["Al", 0.3474, 0.3508, 0.2325], ["O", 0.625, 0.1886, 0.4562], ["O", 0.3706, 0.4433, 0.8453], ["Al", 0.7522, 0.3321, 0.6866], ["O", 0.0507, 0.1812, 0.1661], ["O", 0.4907, 0.2847, 0.021], ["O", 0.5389, 0.5535, 0.4778], ["O", 0.3026, 0.4536, 0.5393], ["Hf", 0.866, 0.836, 0.0766], ["Hf", 0.8311, 0.5491, 0.2005], ["O", 0.9505, 0.2246, 0.9342], ["O", 0.4858, 0.3758, 0.6671], ["O", 0.8082, 0.8031, 0.8969], ["O", 0.6156, 0.1452, 0.2062], ["O", 0.0987, 0.0918, 0.8438], ["Hf", 0.1839, 0.0727, 0.2478], ["Al", 0.8552, 0.349, 0.9637], ["O", 0.3455, 0.1837, 0.2076], ["O", 0.9901, 0.9668, 0.0332], ["O", 0.2408, 0.1985, 0.6614], ["O", 0.1701, 0.5999, 0.8648], ["O", 0.7078, 0.8928, 0.1467], ["Hf", 0.7165, 0.6061, 0.5323], ["O", 0.2745, 0.8205, 0.9191], ["Al", 0.014, 0.7962, 0.3059], ["Al", 0.4603, 0.8655, 0.2293], ["O", 0.8625, 0.876, 0.6796], ["Al", 0.94, 0.7963, 0.8032], ["O", 0.1228, 0.8953, 0.2381], ["Al", 0.3517, 0.6182, 0.1653], ["O", 0.885, 0.3737, 0.7713], ["O", 0.6984, 0.3473, 0.9634], ["O", 0.6155, 0.9724, 0.7164], ["O", 0.2162, 0.0277, 0.0579], ["Hf", 0.1552, 0.8454, 0.0487], ["O", 0.826, 0.3304, 0.1379], ["O", 0.6833, 0.7968, 0.5129], ["Hf", 0.3766, 0.6273, 0.474], ["O", 0.5731, 0.9468, 0.3167], ["O", 0.5784, 0.5675, 0.9446], ["O", 0.4471, 0.1138, 0.8379], ["O", 0.3429, 0.968, 0.299], ["Hf", 0.3737, 0.1302, 0.0133], ["O", 0.6949, 0.6953, 0.7086], ["O", 0.3185, 0.5643, 0.3138], ["Al", 0.0568, 0.1182, 0.0026], ["O", 0.1261, 0.6269, 0.6293], ["O", 0.8804, 0.5132, 0.9873], ["Al", 0.5994, 0.6203, 0.0941], ["O", 0.7059, 0.4016, 0.5398], ["O", 0.7632, 0.6577, 0.3432], ["O", 0.1058, 0.3799, 0.8025], ["Hf", 0.0044, 0.2244, 0.7375], ["O", 0.0091, 0.8442, 0.4711], ["O", 0.3307, 0.4636, 0.1103], ["Hf", 0.4874, 0.118, 0.35], ["O", 0.8378, 0.2025, 0.6267]]}, "run_times": ["r²SCAN and HSE06 on the channel's crystal in our DFT code (8 atoms): 40 s on 16 vCPUs (AMD EPYC).", "melt, quench and vibrations of the glass with PET-MAD, 6 runs (110 atoms): 1,183 to 3,055 s each on 4 vCPUs (AMD EPYC, Intel Xeon).", "r²SCAN relaxation of the glass in our DFT code, 6 runs (110 atoms): 103 to 421 s each on 16 vCPUs (AMD EPYC, Intel Xeon).", "levels of the glass in our DFT code, once with HSE06 and twice with dielectric-dependent PBE0, 6 runs (110 atoms): 289 to 497 s each on 16 vCPUs (AMD EPYC).", "melt and quench of the insulator on the channel with PET-MAD, 10 runs (236 atoms): 584 to 1,478 s each on 16 vCPUs (AMD EPYC, Intel Xeon).", "r²SCAN relaxation of the stack in our DFT code, 10 runs (236 atoms): 184 to 511 s each on 16 vCPUs (AMD EPYC, Intel Xeon)."]}